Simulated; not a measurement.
{"series": "Capture at the levels of Sb_Hf in Hf₀.₅Zr₀.₅O₂ in hafnia's polar orthorhombic form, with Hf and Zr in alternate (001) planes", "what_changes": "the charge", "about": "These values are gathered from the members' own records, and the series may have further members that aren't given here. A pair of members is compared in the methods that have both. The methods disagree on it if two put it in opposite orders, each by more than any stated margin, and it's otherwise too close to tell if one is within that margin. Signs are counted likewise. A percentage is null where the mean size is within the margin. Agreement between methods doesn't show that they're right.", "quantities": [{"quantity": "the level above the valence band, in eV", "methods_and_checks": ["DFT, in supercells of 120 to 224 sites, with the screened hybrid HSE06, r²SCAN with 1/ε∞ of exact exchange (DD-r²SCAN), the middle-range hybrid HISS and plain r²SCAN. Each has its own band edges and its own curves, along the line between the two charges' minima. A small v is a vacancy. HSE06's levels passed their lab check, missing 55 measured ones, mostly in Si, Ge and GaN, by 0.13 eV on average (10% of the gap), while HISS's and r²SCAN's failed it. HSE06's differences within a host missed by 0.14 eV, nearly their own mean size, its only three in oxides were about 0.4 eV too shallow, and no gate oxide or silicon nitride was checked."], "members": [{"member": "(+1/0)", "note": "0 is never the stable charge.", "HSE06": 3.59, "DD-r²SCAN": 4.05, "HISS": 4.37, "r²SCAN": 2.77}, {"member": "(0/-1)", "note": "0 is never the stable charge.", "HSE06": 2.9, "DD-r²SCAN": 3.34, "HISS": 3.51, "r²SCAN": 2.23}, {"member": "(-4/-5)", "note": "-4 is never the stable charge. Its own record has further notes. Its -4 is a form that was reached from a neighbouring charge, 0.58 eV (10% of the gap) under the search's, and other members may have such a form uncounted. The search for starts, in HSE06 or r²SCAN, met a state well under its own lowest Sb_Hf(-4), at this charge or another, in which the host had rearranged further or another defect had formed. That state wasn't taken as a start.", "HSE06": 4.85, "DD-r²SCAN": 5.24, "HISS": 5.48, "r²SCAN": 4.13}], "agreement": {"margin": 0.03, "all methods": {"on_each_member's_sign": {"agree": 3, "disagree": 0}, "on_each_pair's_order": {"agree": 3, "disagree": 0}}, "DD-r²SCAN against HSE06": {"on_each_member's_sign": {"agree": 3, "disagree": 0}, "on_each_pair's_order": {"agree": 3, "disagree": 0}, "mean_difference": 0.43, "mean_absolute_difference_as_percent_of_the_mean_size": 11.4, "mean_absolute_difference_in_changes_between_members_as_percent_of_their_mean_size": 3.6}, "HISS against HSE06": {"on_each_member's_sign": {"agree": 3, "disagree": 0}, "on_each_pair's_order": {"agree": 3, "disagree": 0}, "mean_difference": 0.673, "mean_absolute_difference_as_percent_of_the_mean_size": 17.8, "mean_absolute_difference_in_changes_between_members_as_percent_of_their_mean_size": 8.7}, "r²SCAN against HSE06": {"on_each_member's_sign": {"agree": 3, "disagree": 0}, "on_each_pair's_order": {"agree": 3, "disagree": 0}, "mean_difference": -0.737, "mean_absolute_difference_as_percent_of_the_mean_size": 19.5, "mean_absolute_difference_in_changes_between_members_as_percent_of_their_mean_size": 7.7}}}, {"quantity": "the mean of the two charges' relaxation energies, in eV", "methods_and_checks": ["DFT, in supercells of 120 to 224 sites, with the screened hybrid HSE06, r²SCAN with 1/ε∞ of exact exchange (DD-r²SCAN), the middle-range hybrid HISS and plain r²SCAN. Each has its own band edges and its own curves, along the line between the two charges' minima. A small v is a vacancy. These missed their lab check: 20 in HSE06, mostly in GaN, were too large by 0.17 eV on average (53% of their mean), as an offset and not a factor, though changes within a host were good to 28%."], "members": [{"member": "(+1/0)", "note": "0 is never the stable charge.", "HSE06": 1.5, "DD-r²SCAN": 1.62, "HISS": 1.75, "r²SCAN": 1.31}, {"member": "(0/-1)", "note": "0 is never the stable charge.", "HSE06": 1.16, "DD-r²SCAN": 1.23, "HISS": 1.32, "r²SCAN": 1.05}, {"member": "(-4/-5)", "note": "-4 is never the stable charge. Its own record has further notes. Its -4 is a form that was reached from a neighbouring charge, 0.58 eV (10% of the gap) under the search's, and other members may have such a form uncounted.", "HSE06": 1.19, "DD-r²SCAN": 1.23, "HISS": 1.3, "r²SCAN": 1.08}], "agreement": {"margin": 0.03, "all methods": {"on_each_member's_sign": {"agree": 3, "disagree": 0}, "on_each_pair's_order": {"agree": 2, "disagree": 0}}, "DD-r²SCAN against HSE06": {"on_each_member's_sign": {"agree": 3, "disagree": 0}, "on_each_pair's_order": {"agree": 2, "disagree": 0}, "mean_difference": 0.0767, "mean_absolute_difference_as_percent_of_the_mean_size": 6.0, "mean_absolute_difference_in_changes_between_members_as_percent_of_their_mean_size": 23.5}, "HISS against HSE06": {"on_each_member's_sign": {"agree": 3, "disagree": 0}, "on_each_pair's_order": {"agree": 2, "disagree": 0}, "mean_difference": 0.173, "mean_absolute_difference_as_percent_of_the_mean_size": 13.5, "mean_absolute_difference_in_changes_between_members_as_percent_of_their_mean_size": 41.2}, "r²SCAN against HSE06": {"on_each_member's_sign": {"agree": 3, "disagree": 0}, "on_each_pair's_order": {"agree": 2, "disagree": 0}, "mean_difference": -0.137, "mean_absolute_difference_as_percent_of_the_mean_size": 10.6, "mean_absolute_difference_in_changes_between_members_as_percent_of_their_mean_size": 23.5}}}, {"quantity": "the classical barrier to capturing an electron, in eV, where the level is in the gap and the curves give one under 2.5", "methods_and_checks": ["DFT, in supercells of 120 to 224 sites, with the screened hybrid HSE06, r²SCAN with 1/ε∞ of exact exchange (DD-r²SCAN), the middle-range hybrid HISS and plain r²SCAN. Each has its own band edges and its own curves, along the line between the two charges' minima. A small v is a vacancy. These missed their lab check: half of 16 in HSE06 were 0.12 to 2.3 eV where the measured activation energy is under 0.09, so a high one doesn't show that the real capture is slow."], "members": [{"member": "(+1/0)", "note": "0 is never the stable charge. HSE06's, DD-r²SCAN's, HISS's and r²SCAN's rest on an extended curve.", "HSE06": 0.06, "DD-r²SCAN": 0.09, "HISS": 0.03, "r²SCAN": 0.04}, {"member": "(0/-1)", "note": "0 is never the stable charge."}, {"member": "(-4/-5)", "note": "-4 is never the stable charge. Its own record has further notes. Its -4 is a form that was reached from a neighbouring charge, 0.58 eV (10% of the gap) under the search's, and other members may have such a form uncounted.", "HSE06": 0.04, "DD-r²SCAN": 0.0, "HISS": 0.02}]}, {"quantity": "the classical barrier to capturing a hole, in eV, where the level is in the gap and the curves give one under 2.5", "methods_and_checks": ["DFT, in supercells of 120 to 224 sites, with the screened hybrid HSE06, r²SCAN with 1/ε∞ of exact exchange (DD-r²SCAN), the middle-range hybrid HISS and plain r²SCAN. Each has its own band edges and its own curves, along the line between the two charges' minima. A small v is a vacancy. These missed their lab check: half of 16 in HSE06 were 0.12 to 2.3 eV where the measured activation energy is under 0.09, so a high one doesn't show that the real capture is slow."], "members": [{"member": "(+1/0)", "note": "0 is never the stable charge."}, {"member": "(0/-1)", "note": "0 is never the stable charge."}, {"member": "(-4/-5)", "note": "-4 is never the stable charge. Its own record has further notes. Its -4 is a form that was reached from a neighbouring charge, 0.58 eV (10% of the gap) under the search's, and other members may have such a form uncounted. HSE06's is over 2.5."}]}]}